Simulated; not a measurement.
{"formula": "ScInWO6", "space_group": "P-31c", "property": "refractive index and optical absorption", "method": {"name": "r²SCAN by independent particles, moved to HSE06's gap, without excitons, local fields, phonons or spin–orbit coupling", "program": "dft", "known_error": "In our tests on 54 crystals with direct gaps over 1.2 eV, it missed the refractive index measured below the gap by 3% on average, while Abbe numbers were about a quarter too high, and absorption near the edge was often only half the measured."}, "notes": ["If p, d or f levels of W form a band edge, spin–orbit coupling mixes them, which can brighten a weak or forbidden transition, though not one that parity forbids, and can shrink the spread between polarisations.", "The onsets share the error of HSE06's gap. In our tests on 35 oxides of early transition metals to which it gave over 4 eV, HSE06's gap was always wider than the measured one, mostly an edge of absorption, by 1.0 eV on average.", "Coordinates of k are in the reciprocal axes of the conventional cell.", "The remaining notes are on the crystal's structure and ground state.", "In a wide-gap oxide of Ti, V, Nb, Ta, Mo or W, the gap in r²SCAN is typically 0 to 15% below the measured edge of absorption, by our tests."], "structure": {"cell": {"a": 5.224, "c": 9.086}, "sites": [["Sc", "2c", "1/3", "2/3", 0.25], ["In", "2b", 0, 0, 0], ["W", "2d", "2/3", "1/3", 0.25], ["O", "12i", 0.0254, 0.3614, 0.6338]], "relaxed_in": "r²SCAN", "starting_structure": "a calculated one from the Alexandria database"}, "values": {"refractive_index_at_long_wavelengths": 2.18, "electronic_permittivity": 4.74, "refractive_index_at_589_nm": 2.25, "refractive_index_at_589_nm_by_polarisation": {"across c": 2.29, "along c": 2.17}, "birefringence_at_long_wavelengths": 0.107, "birefringence_at_589_nm": 0.111, "abbe_number": 23, "onset_of_direct_absorption_at_1_per_μm_eV": 4.45, "onset_above_band_gap_eV": 0.41, "onset_of_direct_absorption_at_10_per_μm_eV": 4.75, "direct_absorption_at_589_nm_per_μm": 0, "efficiency_of_an_ideal_solar_cell_0.5_μm_thick_by_direct_absorption_percent": 0.0}, "ground_state": {"method": "r²SCAN", "program": "dft", "energy_above_hull_meV_per_atom": 34, "magnetic_order": "none"}, "notes_on_the_results": {"notes": ["Every transition is moved up by 1.01 eV, which makes the least direct gap 4.22 eV, as in HSE06. The band gap in HSE06 is 4.04 eV, and without phonons nothing is absorbed between the two.", "The transition across r²SCAN's least direct gap, at a point near k = (0.65, −0.31, 0.43), is forbidden or nearly so: its Kane energy 2|p|²/m is under 0.01 eV. The first transition at that point whose mean Kane energy is 1 eV or more lies 0.89 eV higher.", "Some polarisation reaches 1 per μm at 4.42 eV, and at 4.50 eV all of them do, a spread of 0.08 eV. By axis, it is first reached at 4.50 eV across c and 4.42 eV along c.", "Up to 11 eV, the mean ε₂, smoothed, has peaks of 7.6 at 5.7 eV and 4.5 at 7.6 eV."]}, "run_times": {"this_property": ["HSE06 single point with band energies (18 atoms, 32 k-points, bands at 3 k-points): 27 s on 16 vCPUs (AMD EPYC).", "r²SCAN single point with independent-particle optics, 2 runs (18 atoms, 75 k-points): 13 s (1 k-point for the optics, 48 empty bands) and 15 min (69 empty bands) on 4 vCPUs (AMD EPYC).", "Together these used 69 vCPU-minutes."]}}